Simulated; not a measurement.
{"reaction": "GeCl3(OSiH3) → GeCl2(OSiH3) + Cl", "what": "Loss of Cl from trichloro(siloxy)germane as a radical, in the gas", "ligands": {"OSiH3": "siloxo"}, "about": "Each species is calculated as one uncharged molecule in vacuum, in its lowest form found, whatever its form in a real solid, liquid or vapour. Molecules are chosen to fill series, and some have never been made.", "series": ["Loss of Cl from MCl3(OSiH3) as a radical, in the gas", "Loss of Cl from GeCl3Z as a radical, in the gas"], "method": {"program": "The DFT code, in Gaussian basis sets, with all electrons and scalar relativity (X2C).", "structures": "Shapes, conformers and spins were searched with the learned potential OrbMol-v2. The lowest few of each spin were then relaxed in PBE0-D3(BJ), which also gave the harmonic vibrations. That used x2c-TZVPPall on C and H, and the energies' basis on other atoms.", "energies": "Single points on those structures, each with a search for lower electronic states, in x2c-TZVPPall (quadruple zeta from K on) with added diffuse functions, and with no counterpoise correction. Open shells are unrestricted, and so is a singlet where that lowers it. Each species has the spin that is lowest in ωB97M-V, which is the main method. ωB97M(2) is a double hybrid.", "CCSD(T)": "On restricted Hartree–Fock orbitals, in x2c-TZVPPall, plus MP2's change on going to x2c-QZVPPall with added diffuse functions. Hf to Hg instead have cc-pwCVTZ-PP and cc-pwCVQZ-PP, with core potentials. The valence is correlated, with any shells just under it, and the rest is frozen. It isn't extrapolated to a complete basis.", "thermal_terms": "An ideal gas at 1 bar, of rigid rotors with PBE0-D3(BJ)'s unscaled harmonic vibrations. The entropy of modes under about 100 cm⁻¹ is damped by Grimme's formula. Only one conformer counts, so entropies and free energies of floppy molecules are rough. All the methods share these terms, and the spin–orbit shift.", "charges_and_bond_orders": "Intrinsic charges and spin populations come from the DFT code's own form of intrinsic atomic orbitals, and bond orders are Wiberg–Mayer indices in similar orbitals.", "spin_orbit_coupling": "Only degenerate radicals' first-order lowering is counted, from their PBE0 orbitals, or for a free atom from the DFT code's built-in PBE atom."}, "check_against_measurements": "On 36 measured main-group bond enthalpies (nearly all to H, halogens or alkyls, and none of them to Ga or In), ωB97M-V is off by a mean of 10 kJ/mol (3.1%), and passes the marks that were set beforehand. Its changes between like molecules are 18% off, and 40 of the 40 clear ones have the right sign. The other methods' mean errors are PBE0-D3(BJ) 4.7% on 39, r²SCAN-D4 5.4% on 39, ωB97M(2) 3.3%, CCSD(T) 3.3% on 38. Cases that the two ωB97M functionals were probably fitted to don't count for those.", "check_of_the_search": "Of 139 random reactions that were searched again, with 2.5 times the effort and other random starts, 0 of 263 species and 2 of 32 saddles came out over 4 kJ/mol lower. The largest fall in a barrier was 41 kJ/mol (13%). The reaction enthalpies moved by a mean of 0.1 kJ/mol (0.04%). That leaves out 1 whose repeat hadn't ended.", "products_less_reactants": {"enthalpy_at_298_K_kJ_per_mol": {"ωB97M-V": 377.5, "PBE0-D3(BJ)": 372.9, "r²SCAN-D4": 369.5, "ωB97M(2)": 383.7, "CCSD(T)": 381.7}, "agreement": "The 5 values agree on its sign. They span 14 kJ/mol, or 4% of ωB97M-V's.", "its_parts_kJ_per_mol": {"ωB97M-V electronic energy": 384.2, "spin–orbit shift": -3.7, "PBE0-D3(BJ) zero-point energy": -5.4, "heating to 298 K": 2.3}, "PBE0-D3(BJ)_entropy_at_298_K_J_per_mol_K": 141, "ωB97M-V_Gibbs_energy_at_1_bar_kJ_per_mol": {"298 K": 336, "500 K": 307, "700 K": 278}, "D3(BJ)_dispersion's_part_of_PBE0's_value_kJ_per_mol": 7.5}, "the_broken_bond_in_PBE0-D3(BJ)": {"ligand": "Cl", "distances_Å": {"Ge–Cl": 2.12}, "bond_order": 0.88, "relaxed_force_constant_N_per_m": 266, "ligand's_intrinsic_charge_e": -0.28, "ligand's_Bader_charge_e": -0.52, "electronic_energy_to_part_the_unrelaxed_fragments_kJ_per_mol": 385, "their_relaxation_afterwards_kJ_per_mol": {"the rest": -7, "the ligand": 0}}, "ceilings_on_the_rate": {"method": "A rough ceiling, as no path was searched: the equilibrium constant, times the rate at which the two products would rejoin if every collision of hard spheres 5 Å across did so, and at most kT/h. A barrier to rejoining, a change of spin or the need to line up makes the real rate lower, perhaps by powers of ten. It's the forward rate alone, in the high-pressure limit, so a small molecule at a reactor's pressure can be far slower, and a surface far faster. The rates aren't checked against measurements, and an error of 10 kJ/mol changes one 8-fold at 300 °C. The methods share their entropies, whose error can be tenfold too, and isn't in the spread.", "200 °C": {"log10_of_the_rate_per_s": {"ωB97M-V": -24.4, "PBE0-D3(BJ)": -23.9, "r²SCAN-D4": -23.6, "ωB97M(2)": -25.1, "CCSD(T)": -24.9}, "spread_across_methods_in_powers_of_ten": 1.6, "in_ωB97M-V": {"set_by": "the products' parting", "ΔH_kJ_per_mol": 378, "log10_of_the_prefactor_of_exp(−ΔH/RT)_per_s": 17.2}}, "300 °C": {"log10_of_the_rate_per_s": {"ωB97M-V": -17.2, "PBE0-D3(BJ)": -16.8, "r²SCAN-D4": -16.5, "ωB97M(2)": -17.8, "CCSD(T)": -17.6}, "spread_across_methods_in_powers_of_ten": 1.3, "in_ωB97M-V": {"set_by": "the products' parting", "ΔH_kJ_per_mol": 378, "log10_of_the_prefactor_of_exp(−ΔH/RT)_per_s": 17.2}}, "400 °C": {"log10_of_the_rate_per_s": {"ωB97M-V": -12.1, "PBE0-D3(BJ)": -11.8, "r²SCAN-D4": -11.5, "ωB97M(2)": -12.6, "CCSD(T)": -12.4}, "spread_across_methods_in_powers_of_ten": 1.1, "in_ωB97M-V": {"set_by": "the products' parting", "ΔH_kJ_per_mol": 377, "log10_of_the_prefactor_of_exp(−ΔH/RT)_per_s": 17.2}}}, "species": [{"species": "GeCl3(OSiH3)", "name": "trichloro(siloxy)germane", "formula": "H3Cl3GeOSi", "spin": "singlet", "starts_relaxed": {"by the learned potential": 16, "by DFT, until clearly higher": 2}, "in_PBE0-D3(BJ)": {"bonds_to_the_centre": [{"ligand": "Cl", "count": 3, "distances_Å": {"Ge–Cl": 2.116}, "bond_order": 0.89, "relaxed_force_constant_N_per_m": 269, "ligand's_intrinsic_charge_e": -0.27}, {"ligand": "OSiH3", "count": 1, "distances_Å": {"Ge–O": 1.728}, "bond_order": 0.8, "relaxed_force_constant_N_per_m": 439, "ligand's_intrinsic_charge_e": -0.4}], "angles_degrees": {"Cl–Ge–Cl": [109, 110], "Cl–Ge–O": [108, 110]}, "centre's_charge_e": {"intrinsic": 1.21, "Bader": 2.15}, "dipole_moment_D": 0.97, "highest_filled_level_eV": -9.32, "orbital_gap_eV": 7.28, "zero_point_energy_kJ_per_mol": 89.1, "entropy_at_298_K_J_per_mol_K": 423, "strongest_harmonic_infrared_bands_[cm⁻¹,km/mol]": [[953, 269], [957, 443], [1009, 132], [2237, 94], [2254, 105]], "atoms_Å": "Ge 0.000 0.000 0.000; Cl -0.897 1.646 -0.982; Cl 0.478 0.554 1.990; Cl 1.740 -0.591 -1.031; Si -2.426 -1.711 0.918; O -1.090 -1.340 0.011; H -3.114 -2.815 0.215; H -2.013 -2.139 2.276; H -3.314 -0.527 1.022"}}, {"species": "GeCl2(OSiH3)", "name": "dichloro(siloxo)germanium", "formula": "H3Cl2GeOSi", "spin": "doublet", "⟨S²⟩_in_ωB97M-V": 0.754, "starts_relaxed": {"by the learned potential": 24, "by DFT, until clearly higher": 4}, "in_PBE0-D3(BJ)": {"bonds_to_the_centre": [{"ligand": "Cl", "count": 1, "distances_Å": {"Ge–Cl": 2.15}, "bond_order": 0.96, "relaxed_force_constant_N_per_m": 225, "ligand's_intrinsic_charge_e": -0.27}, {"ligand": "Cl", "count": 1, "distances_Å": {"Ge–Cl": 2.165}, "bond_order": 0.92, "relaxed_force_constant_N_per_m": 215, "ligand's_intrinsic_charge_e": -0.28}, {"ligand": "OSiH3", "count": 1, "distances_Å": {"Ge–O": 1.751}, "bond_order": 0.86, "relaxed_force_constant_N_per_m": 381, "ligand's_intrinsic_charge_e": -0.39}], "angles_degrees": {"Cl–Ge–Cl": [110], "Cl–Ge–O": [106, 108]}, "centre's_charge_e": {"intrinsic": 0.94, "Bader": 1.63}, "centre's_intrinsic_spin_population": 0.6, "dipole_moment_D": 1.43, "highest_filled_level_eV": -7.45, "orbital_gap_eV": 3.06, "zero_point_energy_kJ_per_mol": 83.7, "entropy_at_298_K_J_per_mol_K": 399, "strongest_harmonic_infrared_bands_[cm⁻¹,km/mol]": [[416, 94], [946, 841], [2222, 84], [2236, 85], [2247, 115]], "atoms_Å": "Ge 0.000 0.000 0.000; Cl 2.097 0.472 -0.068; Cl -1.107 1.362 -1.268; Si -1.949 0.753 2.325; O -0.515 0.266 1.652; H -3.090 0.116 1.621; H -1.925 0.323 3.741; H -2.074 2.227 2.235"}}, {"species": "Cl", "name": "chlorine atom", "formula": "Cl", "smiles": "[Cl]", "spin": "doublet", "⟨S²⟩_in_ωB97M-V": 0.752}], "run_times": ["search over shapes, conformers and spins, with the learned potential OrbMol-v2, 2 runs (8 to 9 atoms): 25 to 35 s each on 4 vCPUs (AMD EPYC).", "PBE0-D3(BJ) relaxations and vibrations, in the DFT code, 3 runs (1 to 9 atoms): 5 to 517 s each on 4 vCPUs (AMD EPYC, Intel Xeon).", "single points in four functionals, with PBE0's charges and bond orders, in the DFT code, 3 runs (1 to 9 atoms): 7 to 71 s each on 4 vCPUs (AMD EPYC, Intel Xeon).", "CCSD(T) in a triple-zeta basis, and MP2 in a quadruple-zeta one, in the DFT code, 2 runs (8 to 9 atoms): 59 to 171 s each on 16 vCPUs (AMD EPYC).", "CCSD(T) in a triple-zeta basis, and MP2 in a quadruple-zeta one, in the DFT code (1 atoms): 4 s on 4 vCPUs (AMD EPYC).", "PBE0-D3(BJ) single points of the two unrelaxed fragments, in the DFT code (8 atoms): 7 s on 4 vCPUs (AMD EPYC)."]}